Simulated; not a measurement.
{"formula": "Zn4V2O9", "space_group": "P2_1", "property": "electric field gradients and quadrupole couplings", "method": {"name": "r²SCAN", "program": "dft", "known_error": "In our tests on 74 crystals, 83 quadrupole couplings of various elements lay typically 10% from the measured ones, and within 25% four times in five, though small ones can be far off."}, "notes": ["The gradients are for atoms at rest. Vzz is the tensor's principal value of largest size. A coupling is the size of eQVzz/h, for the isotope's tabulated quadrupole moment Q (Stone, IAEA, INDC(NDS)-0833, 2021). A site's number counts its element's sites in the structure's order.", "The remaining notes are on the crystal's structure and ground state.", "In our tests on thirteen oxides of pentavalent V, the gap in r²SCAN was from 13% narrower than the measured one to 30% wider, and more often wider."], "caution": "Some of these results are doubtful; see the notes after them.", "values": {"sites": {"Zn1": {"Vzz_1e21_V_per_m2": 6.61, "asymmetry": 0.05, "isotope": "67Zn", "quadrupole_coupling_size_MHz": 19.5, "highest_NQR_line_MHz": 5.84}, "Zn2": {"Vzz_1e21_V_per_m2": -6.34, "asymmetry": 0.64, "isotope": "67Zn", "quadrupole_coupling_size_MHz": 18.7, "highest_NQR_line_MHz": 5.24}, "Zn3": {"Vzz_1e21_V_per_m2": -6.26, "asymmetry": 0.77, "isotope": "67Zn", "quadrupole_coupling_size_MHz": 18.5, "highest_NQR_line_MHz": 5.08}, "Zn4": {"Vzz_1e21_V_per_m2": 5.65, "asymmetry": 0.36, "isotope": "67Zn", "quadrupole_coupling_size_MHz": 16.7, "highest_NQR_line_MHz": 4.88}, "Zn5": {"Vzz_1e21_V_per_m2": 6.07, "asymmetry": 0.26, "isotope": "67Zn", "quadrupole_coupling_size_MHz": 17.9, "highest_NQR_line_MHz": 5.3}, "Zn6": {"Vzz_1e21_V_per_m2": -4.2, "asymmetry": 0.63, "isotope": "67Zn", "quadrupole_coupling_size_MHz": 12.4, "highest_NQR_line_MHz": 3.48}, "Zn7": {"Vzz_1e21_V_per_m2": 4.99, "asymmetry": 0.55, "isotope": "67Zn", "quadrupole_coupling_size_MHz": 14.7, "highest_NQR_line_MHz": 4.2}, "Zn8": {"Vzz_1e21_V_per_m2": 2.64, "asymmetry": 0.5, "isotope": "67Zn", "quadrupole_coupling_size_MHz": 7.79, "highest_NQR_line_MHz": 2.24}, "V1": {"Vzz_1e21_V_per_m2": -3.2, "asymmetry": 0.14, "Vzz_axis": "at 86° to its shortest bond (to O)", "isotope": "51V", "quadrupole_coupling_size_MHz": 4.03, "highest_NQR_line_MHz": 0.861}, "V2": {"Vzz_1e21_V_per_m2": 5.77, "asymmetry": 0.2, "Vzz_axis": "towards a neighbouring O", "isotope": "51V", "quadrupole_coupling_size_MHz": 7.25, "highest_NQR_line_MHz": 1.55}, "V3": {"Vzz_1e21_V_per_m2": 4.23, "asymmetry": 0.75, "Vzz_axis": "at 87° to its shortest bond (to O)", "isotope": "51V", "quadrupole_coupling_size_MHz": 5.32, "highest_NQR_line_MHz": 1.07}, "V4": {"Vzz_1e21_V_per_m2": -3.33, "asymmetry": 0.83, "Vzz_axis": "at 63° to its shortest bond (to O)", "isotope": "51V", "quadrupole_coupling_size_MHz": 4.19, "highest_NQR_line_MHz": 0.831}, "O1": {"Vzz_1e21_V_per_m2": -1.66, "asymmetry": 0.49, "isotope": "17O", "quadrupole_coupling_size_MHz": 1.03, "highest_NQR_line_MHz": 0.296}, "O2": {"Vzz_1e21_V_per_m2": -3.97, "asymmetry": 0.28, "isotope": "17O", "quadrupole_coupling_size_MHz": 2.46, "highest_NQR_line_MHz": 0.727}, "O3": {"Vzz_1e21_V_per_m2": -3.85, "asymmetry": 0.29, "isotope": "17O", "quadrupole_coupling_size_MHz": 2.39, "highest_NQR_line_MHz": 0.704}, "O4": {"Vzz_1e21_V_per_m2": 3.64, "asymmetry": 0.57, "isotope": "17O", "quadrupole_coupling_size_MHz": 2.25, "highest_NQR_line_MHz": 0.64}, "O5": {"Vzz_1e21_V_per_m2": -4.41, "asymmetry": 0.49, "isotope": "17O", "quadrupole_coupling_size_MHz": 2.73, "highest_NQR_line_MHz": 0.784}, "O6": {"Vzz_1e21_V_per_m2": -2.19, "asymmetry": 0.95, "isotope": "17O", "quadrupole_coupling_size_MHz": 1.36, "highest_NQR_line_MHz": 0.362}, "O7": {"Vzz_1e21_V_per_m2": 3.71, "asymmetry": 0.41, "isotope": "17O", "quadrupole_coupling_size_MHz": 2.3, "highest_NQR_line_MHz": 0.669}, "O8": {"Vzz_1e21_V_per_m2": -3.68, "asymmetry": 0.43, "isotope": "17O", "quadrupole_coupling_size_MHz": 2.28, "highest_NQR_line_MHz": 0.661}, "O9": {"Vzz_1e21_V_per_m2": -3.88, "asymmetry": 0.68, "isotope": "17O", "quadrupole_coupling_size_MHz": 2.4, "highest_NQR_line_MHz": 0.67}, "O10": {"Vzz_1e21_V_per_m2": 2.11, "asymmetry": 0.52, "isotope": "17O", "quadrupole_coupling_size_MHz": 1.31, "highest_NQR_line_MHz": 0.374}, "O11": {"Vzz_1e21_V_per_m2": -3.6, "asymmetry": 0.39, "isotope": "17O", "quadrupole_coupling_size_MHz": 2.23, "highest_NQR_line_MHz": 0.649}, "O12": {"Vzz_1e21_V_per_m2": -3.36, "asymmetry": 0.72, "isotope": "17O", "quadrupole_coupling_size_MHz": 2.08, "highest_NQR_line_MHz": 0.576}, "O13": {"Vzz_1e21_V_per_m2": -3.67, "asymmetry": 0.49, "isotope": "17O", "quadrupole_coupling_size_MHz": 2.27, "highest_NQR_line_MHz": 0.653}, "O14": {"Vzz_1e21_V_per_m2": -2.86, "asymmetry": 0.55, "isotope": "17O", "quadrupole_coupling_size_MHz": 1.77, "highest_NQR_line_MHz": 0.505}, "O15": {"Vzz_1e21_V_per_m2": -3.83, "asymmetry": 0.69, "isotope": "17O", "quadrupole_coupling_size_MHz": 2.37, "highest_NQR_line_MHz": 0.659}, "O16": {"Vzz_1e21_V_per_m2": -3.53, "asymmetry": 0.88, "isotope": "17O", "quadrupole_coupling_size_MHz": 2.18, "highest_NQR_line_MHz": 0.589}, "O17": {"Vzz_1e21_V_per_m2": -4.74, "asymmetry": 0.05, "isotope": "17O", "quadrupole_coupling_size_MHz": 2.93, "highest_NQR_line_MHz": 0.88}, "O18": {"Vzz_1e21_V_per_m2": -3.66, "asymmetry": 0.4, "isotope": "17O", "quadrupole_coupling_size_MHz": 2.27, "highest_NQR_line_MHz": 0.661}}}, "structure": {"cell": {"a": 9.668, "b": 8.135, "c": 10.326, "beta": 117.27}, "sites": [["Zn", "2a", 0.0635, 0, 0.2366], ["Zn", "2a", 0.0664, 0.3881, 0.2273], ["Zn", "2a", 0.1937, 0.7516, 0.0824], ["Zn", "2a", 0.2519, 0.0067, 0.7402], ["Zn", "2a", 0.2607, 0.3815, 0.7376], ["Zn", "2a", 0.285, 0.7032, 0.3885], ["Zn", "2a", 0.3977, 0.4535, 0.2069], ["Zn", "2a", 0.4403, 0.0301, 0.2824], ["V", "2a", 0.0426, 0.7037, 0.5565], ["V", "2a", 0.144, 0.1747, 0.0035], ["V", "2a", 0.3598, 0.1893, 0.5201], ["V", "2a", 0.4679, 0.6776, 0.9696], ["O", "2a", 0.0115, 0.1823, 0.0794], ["O", "2a", 0.0582, 0.8779, 0.6616], ["O", "2a", 0.0796, 0.5307, 0.6683], ["O", "2a", 0.0716, 0.3143, 0.8707], ["O", "2a", 0.131, 0.1963, 0.6012], ["O", "2a", 0.1377, 0.9767, 0.9455], ["O", "2a", 0.1848, 0.7179, 0.5096], ["O", "2a", 0.1863, 0.1892, 0.3658], ["O", "2a", 0.2215, 0.541, 0.2342], ["O", "2a", 0.2591, 0.8911, 0.2555], ["O", "2a", 0.3205, 0.2277, 0.1486], ["O", "2a", 0.3455, 0.1949, 0.8852], ["O", "2a", 0.3462, 0.6293, 0.0455], ["O", "2a", 0.3825, 0.3712, 0.6076], ["O", "2a", 0.3971, 0.0252, 0.6404], ["O", "2a", 0.4155, 0.8554, 0.878], ["O", "2a", 0.4482, 0.5262, 0.8454], ["O", "2a", 0.4987, 0.1765, 0.4597]], "relaxed_in": "r²SCAN", "starting_structure": "a measured one from the Crystallography Open Database"}, "ground_state": {"method": "r²SCAN", "program": "dft", "energy_above_hull_meV_per_atom": 8, "magnetic_order": "none"}, "notes_on_the_results": {"notes": ["By Löwdin's projections, V2's d orbitals hold 3.27 electrons, and dxy + dx²−y² − (dxz + dyz)/2 − dz² is +0.12, with z along the axis of Vzz; V3's d orbitals hold 3.26 electrons, and dxy + dx²−y² − (dxz + dyz)/2 − dz² is +0.09, with z along the axis of Vzz; V4's d orbitals hold 3.24 electrons, and dxy + dx²−y² − (dxz + dyz)/2 − dz² is −0.06, with z along the axis of Vzz. These counts move charge from anions to cations, so they compare only between sites with like neighbours, and to about 0.03 electron. A positive imbalance makes Vzz more positive, but uneven p orbitals, which aren't counted, often outweigh it.", "Where the asymmetry is near 1, Vzz's sign and axis say little."]}, "run_times": {"this_property": ["r²SCAN single point with electric field gradients (60 atoms, 60 k-points): 89 s on 16 vCPUs (AMD EPYC).", "r²SCAN single point (60 atoms, 60 k-points): 2.3 min on 16 vCPUs (Intel Xeon).", "Together these used 60 vCPU-minutes."]}}